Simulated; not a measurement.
{"formula": "TlMnFe2Cl8", "space_group": "P1", "property": "effective masses", "method": {"name": "r²SCAN+U+rVV10 without spin–orbit coupling or phonons, as the bare bands' conductivity masses, averaged over each edge's carriers at 300 K", "program": "The DFT code and BoltzTraP2 26.3.1"}, "notes": ["A carrier's mass is the harmonic mean over directions.", "The distance to the next band is the least at one k-point, among the states within 0.1 eV of the edge.", "A density-of-states mass is that of one band with both spins which would hold as many carriers.", "The moments are held in their order, which a real crystal may have lost at 300 K. Another order, even of nearly the same energy, can halve or double a heavy mass.", "Values are capped at 50 mₑ. A heavier mass is only rough, and the interpolation's noise can make it far too light.", "These masses can depend strongly on the U, and with the same U two codes differed by a quarter in one of our tests. Real carriers in such a crystal may hop as small polarons, which are left out.", "Coordinates of k are in the reciprocal axes of the conventional cell.", "The remaining notes are on the crystal's structure and ground state.", "In our tests on five chlorides and bromides, the gap in r²SCAN with a U was up to 1.5 eV too narrow.", "r²SCAN+U+rVV10 can choose the wrong magnetic order, or give one to a crystal that really has none.", "With a U, an order of the d orbitals can distort a crystal far more than it really does."], "caution": "Some of these results are doubtful; see the notes after them.", "structure": {"cell": {"a": 6.14, "b": 6.144, "c": 9.034, "alpha": 82.67, "beta": 83.17, "gamma": 70.56}, "sites": [["Tl", "1a", 0, 0, 0], ["Mn", "1a", 0.0007, 0.9652, 0.4764], ["Fe", "1a", 0.3689, 0.3352, 0.2689], ["Fe", "1a", 0.5983, 0.5602, 0.7008], ["Cl", "1a", 0.2132, 0.6867, 0.6964], ["Cl", "1a", 0.238, 0.2056, 0.5011], ["Cl", "1a", 0.2646, 0.7423, 0.2797], ["Cl", "1a", 0.3324, 0.2648, 0.0356], ["Cl", "1a", 0.6959, 0.6328, 0.9085], ["Cl", "1a", 0.7155, 0.1765, 0.691], ["Cl", "1a", 0.7447, 0.7135, 0.4927], ["Cl", "1a", 0.7762, 0.2437, 0.2828]], "relaxed_in": "r²SCAN+U+rVV10 (U = 1.7 eV on Mn and 2.5 eV on Fe)", "starting_structure": "a calculated one from the Alexandria database"}, "values": {"electron_mass_mₑ": 12, "electron_masses_by_direction_mₑ": {"at 18° from the normal to the ac plane": 5.9, "at 18° from a": 12, "normal to the ab plane": "over 50"}, "electron_density_of_states_mass_mₑ": 9.2, "effective_density_of_conduction_states_at_300_K_per_cm3": 7e+20, "conduction_bottom_at": "near k = (0.3, −0.37, 0.45)", "distance_to_the_next_conduction_band_of_its_spin_eV": 0.06, "distance_to_the_conduction_bottom_of_the_other_spin_eV": 2.71, "hole_mass_mₑ": 12, "hole_masses_by_direction_mₑ": {"at 3° from [1−10]": 4.6, "at 15° from c": 50, "at 22° from [11−1]": "over 50"}, "hole_density_of_states_mass_mₑ": 6.9, "effective_density_of_valence_states_at_300_K_per_cm3": 4.5e+20, "valence_top_at": "zone-boundary point k = (0, 0.5, 0.5)", "distance_to_the_next_valence_band_of_its_spin_eV": 0.76, "distance_to_the_valence_top_of_the_other_spin_eV": 0.93}, "ground_state": {"method": "r²SCAN+U+rVV10", "program": "dft", "energy_above_hull_meV_per_atom": 59, "magnetic_order": "ferrimagnetic", "kind_of_order_is_decided_in_this_method": false}, "notes_on_the_results": {"notes": ["Electrons, whose edge lies at a point near k = (0.3, −0.37, 0.45): 5.87 mₑ at 18° from the normal to the ac plane, 11.6 at 18° from a and 730 normal to the ab plane, with a harmonic mean of 11.6. Their density-of-states mass, that of one band with both spins which would hold as many carriers as all their valleys do, is 9.21 mₑ. At the edge's own wavevector, the next band of its spin lies 0.17 eV higher. Among the states within 0.1 eV of the edge, that vertical distance falls to about 0.06 eV. The other spin's edge lies about 2.71 eV higher.", "Holes, whose edge lies at the zone-boundary point k = (0, 0.5, 0.5): 4.62 mₑ at 3° from [1−10], 49.9 at 15° from c and 66 at 22° from [11−1], with a harmonic mean of 11.9. Their density-of-states mass, that of one band with both spins which would hold as many carriers as all their valleys do, is 6.90 mₑ. At the edge's own wavevector, the next band of its spin lies 0.95 eV lower. Among the states within 0.1 eV of the edge, that vertical distance falls to about 0.76 eV. The other spin's edge lies about 0.93 eV lower.", "The remaining notes are on the crystal's structure and ground state.", "The crystal's relaxation began in space group C2/m with 12 atoms in the primitive cell, and didn't keep that symmetry.", "The magnetic order is undecided, since the lowest states are too close to rank with confidence."], "on_the_method": {"known_error": "We have no test on magnets or on bands as narrow as its electrons' and holes', whose masses depend strongly on the functional and the U, and whose real carriers often hop as small polarons."}}, "run_times": {"this_property": ["r²SCAN+U+rVV10 single point with band energies, 5 runs (12 atoms, 140 k-points, spin-polarised): from 20 s (bands at 1 k-point) to 6.7 min (bands at 320 k-points) on 16 vCPUs, summing to 12 min.", "BoltzTraP2, band interpolation and Boltzmann transport (12 atoms, 6 bands, 354 irreducible k-points): 3 s on 4 vCPUs (AMD EPYC).", "Together these used 3.3 vCPU-hours."]}}